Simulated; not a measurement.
{"formula": "EuSe", "space_group": "Fm-3m", "property": "the optical frequencies, with the atoms that move in each", "method": {"name": "lattice dynamics at Γ, starting from the crystal as relaxed in HSE06", "program": "our DFT code", "run_in": "HSE06", "as_run": ["Our DFT code calculated the vibrations at Γ by perturbation theory in HSE06, for the relaxed crystal, in its magnetic order."], "in_general": "The harmonic frequencies at the zone centre of the primitive cell are calculated in the ground state's own method and magnetic order, for a metal or an insulator. They leave out the longitudinal shift, anharmonicity and the rest of the zone, so they can't show that a crystal is stable. Against 15 or more crystals' measurements, r²SCAN's and HSE06's highest frequency was typically 2 or 3% off, more if soft. Our DFT code gives the force constants, or VASP the forces on displaced atoms, from which our own scripts take them. The scripts impose the crystal's symmetry and the acoustic sum rule, and find the modes."}, "structure": {"cell": {"a": 6.213}, "sites": [["Eu", "4a", 0, 0, 0], ["Se", "4b", 0.5, 0.5, 0.5]], "relaxed_in": "HSE06", "starting_structure": "a measured one from the Crystallography Open Database"}, "values": {"lowest_optical_vibration_at_Γ_in_cm⁻¹": 119, "highest_vibration_at_Γ_without_the_longitudinal_shift_in_cm⁻¹": 119}, "notes_on_the_results": {"notes": ["Our DFT code calculated the vibrations at Γ by perturbation theory in HSE06, for the relaxed crystal, in its magnetic order.", "Optical vibrations at Γ in cm⁻¹: 119 (×3). Its kinetic energy is 66% Se and 34% Eu.", "Each element's frequency in cm⁻¹, if one of its atoms moved in every primitive cell, all in step, with the other atoms held, as a root mean square over sites and directions: Eu 70 and Se 97. The root mean square of all the frequencies at Γ, with the three acoustic ones as zero, is 84 cm⁻¹."]}, "run_times": {"this_calculation": ["Our DFT code, HSE06 DFPT Γ-point phonons with their ground state (2 atoms, 9×9×9 k-mesh, spin-polarised): 4.2 min on 32 vCPUs (Intel Xeon)."]}}